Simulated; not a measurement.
{"formula": "Na3Bi2SbS6", "space_group": "C2/m", "property": "effective masses", "method": {"name": "r²SCAN without spin–orbit coupling or phonons, as the bare bands' conductivity masses, averaged over each edge's carriers at 300 K", "program": "The DFT code and BoltzTraP2 26.3.1", "known_error": "Without spin–orbit coupling, masses in compounds of Tl, Pb, Bi, Po or At can be far off, and in our tests on two lead chalcogenides were about four times the measured ones or more."}, "notes": ["A carrier's mass is the harmonic mean over directions.", "The distance to the next band is the least at one k-point, among the states within 0.1 eV of the edge.", "Spin–orbit coupling on its heavy atoms can change the masses markedly.", "Coordinates of k are in the reciprocal axes of the conventional cell.", "The remaining notes are on the crystal's structure and ground state.", "Without spin–orbit coupling, the gap in r²SCAN of a compound of Pb, Bi or Po can be far wider than the real one, as it is in PbTe and Bi₂Te₃.", "With spin–orbit coupling a gap in r²SCAN is usually too narrow, so it needn't be nearer the real one than the gap without."], "values": {"electron_mass_mₑ": 0.29, "electron_masses_by_direction_mₑ": {"along b": 0.2, "at 23° from [101]": 0.21, "at 19° from [10−1]": 3.2}, "electron_density_of_states_mass_mₑ": 0.46, "effective_density_of_conduction_states_at_300_K_per_cm3": 7.9e+18, "conduction_bottom_at": "zone-boundary point k = (1, 0, −0.5)", "distance_to_the_next_conduction_band_eV": 0.65, "hole_mass_mₑ": 1.2, "hole_masses_by_direction_mₑ": {"along b": 0.74, "at 26° from [101]": 1.3, "at 15° from [10−1]": 2.5}, "hole_density_of_states_mass_mₑ": 2.0, "effective_density_of_valence_states_at_300_K_per_cm3": 6.8e+19, "valence_top_at": "near k = (0.97, 0.22, −0.49)", "distance_to_the_next_valence_band_eV": 0.37}, "structure": {"cell": {"a": 17.78, "b": 4.017, "c": 8.183, "beta": 104.77}, "sites": [["Na", "2a", 0, 0, 0], ["Na", "4i", 0.3332, 0, 0.6672], ["Bi", "4i", 0.3344, 0, 0.1686], ["Sb", "2c", 0, 0, 0.5], ["S", "4i", 0.1616, 0, 0.5858], ["S", "4i", 0.1683, 0, 0.0771], ["S", "4i", 0.498, 0, 0.2628]], "relaxed_in": "r²SCAN", "starting_structure": "a calculated one from the Alexandria database"}, "ground_state": {"method": "r²SCAN", "program": "dft", "energy_above_hull_meV_per_atom": 22, "magnetic_order": "none"}, "run_times": {"this_property": ["r²SCAN single point with band energies, 5 runs (12 atoms, 36 k-points): from 9 s (bands at 58 k-points) to 18 s (bands at 277 k-points) on 16 vCPUs (Intel Xeon), summing to 63 s.", "r²SCAN single point with band energies (12 atoms, 36 k-points, bands at 1 k-point): 11 s on 4 vCPUs (Intel Xeon).", "BoltzTraP2, band interpolation and Boltzmann transport (12 atoms, 4 bands, 557 irreducible k-points): 5 s on 4 vCPUs (Intel Xeon).", "Together these used 18 vCPU-minutes."]}}